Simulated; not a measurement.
{"formula": "Si", "space_group": "Fd-3m", "property": "the elastic constants, and the bulk, shear and Young's moduli", "method": {"name": "small strains, starting from the crystal as relaxed in SCAN", "program": "VASP 6.6.1", "run_in": "SCAN", "as_run": ["VASP strained the relaxed crystal, in SCAN."], "in_general": "The cell is strained slightly along each independent direction, its atoms are relaxed, and the elastic constants are read from the stresses, in the ground state's own method and magnetic order. The moduli are Hill's means for a dense polycrystal at 0 K. They say how a perfect crystal gives at first, and nothing of when it yields or breaks. Our DFT code, VASP or ABINIT gives the forces and stresses, and our own scripts fit the constants to them. Outside our DFT code they also relax the atoms, and they correct VASP's stress for its cutoff."}, "notes": ["VASP strained the relaxed crystal, in SCAN."], "structure": {"origin_choice": 2, "cell": {"a": 5.429}, "sites": [["Si", "8a", 0.125, 0.125, 0.125]], "relaxed_in": "SCAN", "starting_structure": "a measured one from the Crystallography Open Database"}, "values": {"bulk_modulus_in_GPa": 100, "shear_modulus_in_GPa": 71, "Young's_modulus_in_GPa": 172}, "notes_on_the_results": {"notes": ["Elastic constants in GPa (atoms relaxed under strains of about 1%): C₁₁ = 172, C₁₂ = 64.0, C₄₄ = 84.5.", "A polycrystal, by Hill's mean: bulk modulus 100 GPa, shear modulus 70.7 GPa, Young's modulus 172 GPa, Poisson's ratio 0.21."]}, "run_times": {"this_calculation": ["The learned potential PET-OMat, finite-difference Hessian to precondition DFT's relaxation, 2 runs (2 atoms): 7 to 9 s each on 4 vCPUs (AMD EPYC).", "VASP, SCAN relaxation in a fixed cell for the elastic constants, 2 runs (2 atoms, 11×11×11 k-mesh, 3 steps): 60 to 69 s each on 4 vCPUs (Intel Xeon).", "Together these used 9.7 vCPU-minutes."]}}